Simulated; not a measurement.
{"formula": "Cs3CeU2Te6", "space_group": "C2/m", "property": "magnetic ground state among collinear orders", "method": {"name": "r²SCAN+rVV10", "program": "dft", "known_error": "On compounds of Ce, Yb and the actinides in our tests, it told rightly whether a magnet has a net moment or is an antiferromagnet in 29 of 41, and gave moments to 30 of 43 that have no magnetic order. Its competing phases and elements may have used any of our builds. Put on one zero, their energies agreed within 0.13 meV per atom in nine of ten, but about one magnetic run in fifty ended in another state."}, "notes": ["The moments are spins alone, and a site's is that within a sphere whose radius is about 0.4 of its atom's shortest bond.", "A label such as Te1 counts that element's sites, in the structure's order.", "The values with spin–orbit coupling rest on a further run, with no atom moved and the spins started along c. All the others leave it out. A small change in Ce's spin doesn't show that the coupling matters little.", "r²SCAN leaves the 4f electron of trivalent Ce at the Fermi level, which can make an insulator a metal. A partly filled 4f shell has several states in r²SCAN, and a calculation can end in one that is up to 0.1 eV per atom above the lowest.", "A partly filled 5f shell has several states in r²SCAN, and a calculation can end in one that is up to 0.1 eV per atom above the lowest, with another gap and another ranking of the magnetic orders.", "The moments on uranium are the spins alone, without the orbital moment, which opposes the spin and is usually as large or larger. The real moments on uranium, and their order, may be quite different, or they may vanish.", "The ground state's two gaps alone don't show whether spin–orbit coupling has inverted the bands.", "Beside the open 4f shell of trivalent Ce, Eu or Yb, the gap in r²SCAN+rVV10 usually opens at the 4f levels, and was 4 to 8 times too narrow in our tests on five oxides.", "With spin–orbit coupling a gap in r²SCAN+rVV10 is usually too narrow, unless the bands are inverted, so it needn't be nearer the real one than the gap without.", "The moment on Ce is the spin alone, without the orbital moment, which opposes the spin and is usually larger."], "caution": "Some of these results are doubtful; see the notes after them.", "values": {"magnetic_order": "ferromagnetic", "kind_of_order_is_decided_in_this_method": false, "net_moment_μB_per_formula_unit": 7.0, "magnetisation_T": 0.16, "site_moments_μB": {"Ce": 1.08, "U": 2.82, "Te1": -0.04, "Te2": -0.04}, "with_spin_orbit": {"sizes_of_spin_moments_μB": {"Ce": 1.08, "U": 2.68}, "net_spin_moment_μB_per_formula_unit": 6.77}, "without_it_on_the_same_k_points": {"sizes_of_spin_moments_μB": {"Ce": 1.08, "U": 2.82}, "net_spin_moment_μB_per_formula_unit": 7.0}, "list_of_orders": [{"order": "spins opposed in none of the U–U pairs at 4.66 Å, all of the Ce–Ce pairs at 9.26 Å and none of the Ce–U pairs at 4.66 Å", "energy_meV_per_magnetic_atom": -10.9}, {"order": "spins opposed in all of the U–U pairs at 4.66 Å, none of the Ce–Ce pairs at 9.26 Å and half of the Ce–U pairs at 4.66 Å", "energy_meV_per_magnetic_atom": -8.3}, {"order": "spins opposed in 2/3 of the U–U pairs at 4.66 Å, all of the Ce–Ce pairs at 9.26 Å and 1/3 of the Ce–U pairs at 4.66 Å", "energy_meV_per_magnetic_atom": -7.5}, {"order": "parallel spins", "energy_meV_per_magnetic_atom": 0}]}, "structure": {"cell": {"a": 8.069, "b": 13.975, "c": 9.264, "beta": 106.87}, "sites": [["Cs", "2a", 0, 0, 0], ["Cs", "4g", 0, 0.3343, 0], ["Ce", "2d", 0, 0.5, 0.5], ["U", "4h", 0, 0.1668, 0.5], ["Te", "4i", 0.2299, 0, 0.6963], ["Te", "8j", 0.2334, 0.3323, 0.6968]], "relaxed_in": "r²SCAN+rVV10", "starting_structure": "a calculated one from the Alexandria database"}, "ground_state": {"method": "r²SCAN+rVV10", "program": "dft", "energy_above_hull_meV_per_atom": 0}, "notes_on_the_results": {"notes": ["By their coarse meshes of k-points, the list's energies can be several meV off.", "The magnetic order is undecided, since the lowest states are too close to rank with confidence. One of them has opposed spins and no net moment, and the values are for another.", "This is the lowest state found from 15 collinear starts. The list's distances and energies, per Ce or U atom, are from rougher runs with fewer k-points, on the structure relaxed from parallel spins. With the full k-points, and relaxed only where that promised a gain, the best other state lies 0.1 meV per Ce or U atom higher. The gap depends on the order: in r²SCAN+rVV10 and on the same k-points, another state, with opposed spins and no net moment, has a gap that is 0.06 eV wider. The list leaves out further states, from −5.6 up.", "The rougher runs and the final ones disagree by far more than their k-points explain, so they probably reached different fillings of the orbitals. So the differences from parallel spins in the list aren't couplings of the spins, and the order is in doubt."]}}